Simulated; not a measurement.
{"fragment": "RhCl(PF3)2", "formula": "RhP2ClF6", "covered_by": "Cl*, 4 in the cell, or 2.5 a nm²", "face": "Rh(111)", "about": "Part of a network of reactions for the thermal atomic layer deposition of Rh on itself. The slab was cut from the crystal at rev-vdW-DF2's lattice (a = 3.811 Å), and is 6.6 Å thick, with its lowest 50% of atoms held. In rev-vdW-DF2's tests of this slab with Cl, CO and an adatom, a finer k-mesh than the energies' moved an energy of adsorption by up to 0.01 eV (0.6%), a wider cell (where the site was the same) by 0.04 eV (2.1%), and more held layers by 0.06 eV (3.0%), where the percentages are of those energies' mean size. The clean slab has no moment in rev-vdW-DF2, but r²SCAN+rVV10 has a magnetic state that is 3 meV an atom lower, which isn't used.", "method": "Plane-wave PAW DFT in our DFT code. rev-vdW-DF2 made the structures and vibrations, from starts that learned potentials proposed, and r²SCAN+rVV10, optB88-vdW and RPBE are single points on those structures. optB88-vdW is close kin to rev-vdW-DF2, so their agreement shows little. RPBE has no dispersion, so it binds large fragments too weakly, to the slab and to each other. A star marks what is adsorbed. Energies are electronic, with no zero-point energy unless they say so. PET-MAD ran with D3 dispersion. The slab is Rh100, with its lowest 50 atoms held, in a cell of 1.57 nm² by 25 Å, with a dipole correction. Its k-mesh is 2×2 shifted for structures and 3×3 for energies, which are extrapolated from a Gaussian smearing of 0.2 eV. Each energy had a search for lower electronic states. rev-vdW-DF2's also tested for a magnet, and the other methods have spin only where it found one. In a bond or a structure the slab's atoms are marked (s) and the layer's (l), and z is from the slab's highest atom under the layer alone. Atoms count as bonded within 1.22 times the sum of their covalent radii plus 0.1 Å, and hollows of different stacking aren't told apart. Wavenumbers are with the slab held still, so by the reduced mass the stretch of a bond to one of its atoms is too low, by up to about half where that atom is much the lighter. The layer is held still too, so the stretch of a heavy atom's bond to one of its light atoms can be several times too low. The layer's copies are spectators, and whatever the equation names is added to them. Every structure has that same count, which stay whole on the slab but are arranged anew, and its energy is taken against the layer alone, as its own search arranged it, which needn't be the lowest way. What is added can squeeze the spectators into the rest of a small cell, which can cost more than on a wide face at this coverage. Only a metal atom that is added, bare or in a complex, may bond to spectators, and not if one of its ligands is their like. Any other bond to one counts as another species, and so as another step. Whether such a layer would form, or last at a process's temperature, isn't tested here.", "the_layer_alone_in_rev-vdW-DF2": {"copies_by_their_bonds": {"Cl to 3 Rh": 4}}, "known_errors": ["Against 9 binding energies of H, O and small molecules on Ru, Rh and Ir, derived from measurements, the mean absolute error was 0.33 eV (29% of the mean size) in rev-vdW-DF2, 0.49 (43%) in r²SCAN+rVV10, 0.33 (29%) in optB88-vdW and 0.29 (25%) in RPBE. In rev-vdW-DF2, all of them were too strong. RPBE's error is mostly that of NH₃ and two alkanes, which it binds too weakly or not at all. In rev-vdW-DF2, 7 differences between them of over 0.2 eV (0.61 on average) were 25% off, and 100% had the right sign. So rev-vdW-DF2 missed our pass mark (0.2 eV and 25%, with differences under 50% off and 85% right in sign). Trends between faces are barely tested. No measured case had a halogen, a precursor or a large ligand, or was on Mo or a compound.", "In all 26 whole reactions that were checked against tabulated enthalpies (of metal halides, carbonyls and RuO₄), all four methods put the way from the gaseous precursor to the film too far uphill, by a mean 1.6 to 1.9 eV a molecule (47% to 57% of the mean size). Their spread doesn't show this error, and how it's shared among the steps is unknown.", "That check is of clean faces. Among spectators only two values were checked, water's binding among O on Ru and CO's barrier to burning among O on Rh (with 0.44 of a layer, against the measured 0.5), and the mean absolute error was 0.18 eV (20% of the mean size) in rev-vdW-DF2, 0.33 (37%) in r²SCAN+rVV10, 0.18 (21%) in optB88-vdW and 0.27 (30%) in RPBE. These are too few for a pass.", "A lower arrangement may exist. A fragment that is no step's reactant has seldom had such a start.", "Of 161 random states and tops on covered faces, a search twice as long from another seed found one lower by over 0.1 eV for 29 (18%), by 1.12 eV at most, and only a higher one for 25. It found one for 1 of the 2 that had none.", "In 14 random cases with no spin in the narrower cells, VASP's r²SCAN+rVV10 gave the saddles' heights over their two ends within 0.008 eV of this program's on average (1.0% of their mean size), and 0.04 eV at worst."], "search": "The learned potential PET-MAD relaxed 56 starts, and then 32 changes to the lowest. The starts brought the free molecule down onto the layer or into a hole in it, or took its poses from the clean face, so a lower form may lie behind a barrier. Some were set aside, as it bonded to a spectator (11 starts); it broke up (5 starts). Another learned potential relaxed the lowest again. DFT relaxed 4 of the proposed structures.", "reaction": "RhCl(PF3)2(g) → RhCl(PF3)2*", "its_energy_eV": {"covered": {"rev-vdW-DF2": -3.31, "r²SCAN+rVV10": -3.7, "optB88-vdW": -3.43, "RPBE": -1.48, "range": "2.22 eV, 74% of their mean size (0.39 eV without RPBE)", "signs": "agree"}, "clean": {"rev-vdW-DF2": -3.33, "r²SCAN+rVV10": -3.86, "optB88-vdW": -3.39, "RPBE": -1.48}}, "rise_from_the_clean_face_eV": {"rev-vdW-DF2": 0.01, "r²SCAN+rVV10": 0.16, "optB88-vdW": -0.03, "RPBE": 0.0, "range": "0.19 eV, of values near zero (0.19 eV without RPBE)", "signs": "too near zero to tell"}, "entrance": "PET-MAD pressed the molecule through the layer onto the slab and lifted it off in several ways, and DFT relaxed only the highest point of the lowest one or two, with the height of its centre held and springs that keep its bonds from stretching far, which can raise it. A point whose layer then moved by over 0.8 Å is passed over, so the easiest way in may be lower. It lay 3.6 Å from the slab, and at -0.25 eV against the free molecule in rev-vdW-DF2. So no clear barrier over the gas was seen, but the potential may hide one further in.", "in_rev-vdW-DF2": {"bonded": "Rh to 3 Rh; Cl to 1 Rh", "bonded_on_the_clean_face": "Rh to 3 Rh; Cl to 1 Rh; P to 1 Rh", "bonds_to_the_slab_Å": {"Rh1–Rh(s)": [2.58, 2.6, 2.68], "Cl2–Rh(s)": [2.35]}, "own_bonds_Å": {"Rh1–Cl2": 2.5, "Rh1–P4": 2.19, "F3–P4": 1.58, "P4–F5": 1.58, "P4–F6": 1.58, "Rh1–P8": 2.18, "F7–P8": 1.58, "P8–F9": 1.58, "P8–F10": 1.59}, "bader_charge_e": -0.31, "bader_charges_e": {"Rh1": 0.01, "Cl2": -0.39, "F3": -0.79, "P4": 2.43, "F5": -0.8, "F6": -0.8, "F7": -0.79, "P8": 2.42, "F9": -0.79, "F10": -0.81}, "work_function_eV": {"the_layer_alone": 5.29, "with_it": 5.53}, "wavenumbers_cm-1": "20 27 35 41 44 66 69 79 87 132 172 178 186 194 219 234 258 280 336 345 350 359 479 493 775 794 807 812 819 846", "to_the_nearest_spectators_Å": ["F9–Cl(l) 3.37", "Cl2–Cl(l) 3.59", "F6–Cl(l) 3.83"], "structure_Å": "Rh1 0.00 0.00 2.08; Cl2 0.12 2.48 2.37; F3 1.53 -0.67 4.88; P4 1.69 -0.66 3.31; F5 3.05 0.14 3.25; F6 2.28 -2.12 3.16; F7 -1.39 -1.11 4.83; P8 -1.67 -0.59 3.36; F9 -2.76 0.49 3.72; F10 -2.65 -1.76 2.94; Rh(s) 1.32 0.58 -0.06; Rh(s) -1.41 0.58 -0.03; Rh(s) -0.05 -1.69 0.01; Rh(s) -0.03 2.91 0.06; Cl(l) -5.48 -0.18 1.84; Cl(l) -2.79 4.51 1.84; Cl(l) -0.07 -4.84 1.84"}, "doubts": ["Some of these results are doubtful; see the notes after them."], "notes_on_the_results": {"doubts": ["On PET-MAD 7 of 56 starts of RhCl(PF3)2* broke up, so it may split where it reaches the slab, as most of those starts put it in a ready hole in the layer. Its state is only the lowest that stayed whole.", "On PET-MAD 12 of 64 starts of RhCl(PF3)2* on the clean face broke up, so it may split as it lands. Its state is only the lowest that stayed whole."]}, "run_times": ["a search for a fragment's layers with the learned potential PET-MAD (125 atoms): 3,957 s on 16 vCPUs (AMD EPYC).", "anneals by molecular dynamics, and relaxations with a learned potential, and not DFT (104 atoms): 43 s on one shared H100.", "relaxations with a learned potential, and not DFT, 2 runs (104 to 114 atoms): 1 to 2 s each on one shared H100.", "rev-vdW-DF2 relaxation of a slab in our DFT code, 8 runs (104 to 114 atoms): 84 to 752 s each on 16 vCPUs (AMD EPYC, Intel Xeon).", "rev-vdW-DF2 single point on a slab in our DFT code, with a search for lower electronic states, 8 runs (104 to 114 atoms): 75 to 2,057 s each on 16 vCPUs (AMD EPYC, Intel Xeon).", "a search for a fragment's poses with the learned potential PET-MAD (110 atoms): 782 s on 16 vCPUs (AMD EPYC).", "a search for a fragment's poses among spectators with the learned potential PET-MAD (114 atoms): 1,209 s on 16 vCPUs (Intel Xeon).", "r²SCAN+rVV10 single point on a slab in our DFT code, with a search for lower electronic states, 4 runs (104 to 114 atoms): 366 to 986 s each on 16 vCPUs (AMD EPYC, Intel Xeon).", "optB88-vdW single point on a slab in our DFT code, with a search for lower electronic states, 4 runs (104 to 114 atoms): 111 to 204 s each on 16 vCPUs (AMD EPYC, Intel Xeon).", "RPBE single point on a slab in our DFT code, with a search for lower electronic states, 4 runs (104 to 114 atoms): 82 to 225 s each on 16 vCPUs (AMD EPYC, Intel Xeon).", "rev-vdW-DF2 force constants of an adsorbate by finite differences in our DFT code, 2 runs (114 atoms): 1,088 to 4,893 s each on 16 vCPUs (AMD EPYC, Intel Xeon).", "rev-vdW-DF2 relaxation with a molecule's height held in our DFT code, with the learned potential PET-MAD choosing the steps, 2 runs (114 atoms): 964 to 2,400 s each on 16 vCPUs (Intel Xeon)."]}